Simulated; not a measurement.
{"formula": "Na2BaVSe4", "space_group": "I-42m", "property": "plasma frequency and Fermi velocity", "method": {"name": "r²SCAN+rVV10", "program": "The DFT code and BoltzTraP2 26.3.1", "known_error": "In our tests on 28 metals, its plasma frequencies missed the measured ones by 13% in the median and were mostly too high, most of all in the magnets Fe and FeSn, at 1.7 and 2.6 times the measured."}, "notes": ["BoltzTraP2 interpolated the bands from 244 irreducible k-points. The sums over the Fermi surface are at 300 K, without spin–orbit coupling. The plasma frequency is Drude's, unscreened. All electrons are taken to have one mean free path λ, which isn't calculated. Correlations that make electrons heavier are left out.", "These are the figures of the magnetic order that is given, and can change much with that order.", "The remaining notes are on the crystal's structure and ground state.", "Without a U, r²SCAN+rVV10 can turn an insulating sulfide or selenide with moments into a metal, as r²SCAN did GaV₄S₈ in our tests, though most such metals had no gap in HSE06 either.", "r²SCAN+rVV10 can give a metal moments that are too large, or that the real one lacks, and can choose the wrong order."], "caution": "Some of these results are doubtful; see the notes after them.", "values": {"plasma_frequency_eV": 0.65, "rms_fermi_velocity_1e5_m_per_s": 1.49, "resistivity_times_mean_free_path_1e-16_ohm_m2": 182, "lowest_plasma_frequency_eV": 0.59, "highest_plasma_frequency_eV": 0.75, "resistivity_times_mean_free_path_along_best_axis_1e-16_ohm_m2": 136, "resistivity_times_mean_free_path_along_worst_axis_1e-16_ohm_m2": 220, "spin_polarisation_of_current_percent": 100}, "structure": {"cell": {"a": 7.429, "c": 8.095}, "sites": [["Na", "4d", 0, 0.5, 0.25], ["Ba", "2a", 0, 0, 0], ["V", "2b", 0, 0, 0.5], ["Se", "8i", 0.1882, 0.1882, 0.344]], "relaxed_in": "r²SCAN+rVV10", "starting_structure": "a calculated one from the Alexandria database"}, "ground_state": {"method": "r²SCAN+rVV10", "program": "dft", "energy_above_hull_meV_per_atom": 62, "magnetic_order": "ferromagnetic", "kind_of_order_is_decided_in_this_method": false}, "notes_on_the_results": {"notes": ["The plasma frequency is 0.59 eV in the ab plane and 0.75 along c, with a root mean square of 0.65.", "The resistivity times λ is 220 × 10⁻¹⁶ Ω m² in the ab plane and 136 along c, with a harmonic mean of 182.", "The mean plasma frequency is 0.65 eV for the majority spin and 0.00 eV for the minority spin, which add in squares. In these sums the two spins have 0.20 and 0.00 states per eV and atom. With one relaxation time, the current's spin polarisation is 100%, in favour of the majority spin.", "In this method it has few carriers, whose number rests on a slight overlap of the bands, so these figures are only rough.", "The remaining notes are on the crystal's structure and ground state.", "The magnetic order is undecided, since the lowest states are too close to rank with confidence.", "The gap depends on the order: in r²SCAN+rVV10 and on the same k-points, another state, with opposed spins and no net moment, has a gap of 0.27 eV.", "The V ions lie on a symmetry axis and, by a rough count from the net moment, may have their d level partly filled, and no run started from a Jahn–Teller distortion that alternates from ion to ion. So r²SCAN+rVV10 could have missed a gap that needs such a distortion, or an order of the orbitals or charges."]}, "run_times": {"this_property": ["r²SCAN+rVV10 single point with band energies, 5 runs (8 atoms, 384 k-points, spin-polarised): from 27 s (bands at 102 k-points) to 2.3 min (bands at 320 k-points) on 16 vCPUs (Intel Xeon), summing to 6.6 min.", "BoltzTraP2, band interpolation and Boltzmann transport, 3 runs (8 atoms, 2 bands): from 2 s (40 irreducible k-points) to 3 s (244 irreducible k-points) on 4 vCPUs (AMD EPYC), summing to 7 s.", "Together these used 1.8 vCPU-hours."]}}